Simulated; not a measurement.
{"formula": "MgPdPtZn", "space_group": "F-43m", "property": "optical response and colour of a metal", "method": {"name": "r²SCAN", "program": "dft", "known_error": "In our tests on 21 metals, its reflectance near 633 nm missed the measured one by 4 percentage points in the median, but by 19 to 28 in copper, TiN and AuAl₂, and in an earlier test by 38 in VN."}, "notes": ["The spectrum is that of independent particles, without local fields or spin–orbit coupling. The free electrons' damping isn't calculated, but taken as 0.1 eV. The transitions between bands are smeared by 0.1 eV, and their lifetimes, which would smooth peaks and dips, are left out.", "A reflectance is a flat surface's at normal incidence, and the colour is that of its mirror reflection in daylight. They and ε are means over polarisations. The film is free-standing and has that mean ε, and the sunlight is AM1.5G. The sphere is far smaller than the wavelength, and a value for a range is a mean over photon energy.", "The lowest plasmon is taken as the first energy at which ε₁ rises through zero with an ε₂ under 2, or under 5 if that zero is sharp. The strongest peak of energy loss can lie far higher. Over 8 eV ε₁ often grazes zero, so the plasmon can be many eV wide, and another zero could have counted. Its energy hasn't been tested against measurement."], "structure": {"cell": {"a": 6.169}, "sites": [["Mg", "4a", 0, 0, 0], ["Pd", "4c", 0.25, 0.25, 0.25], ["Pt", "4d", 0.75, 0.75, 0.75], ["Zn", "4b", 0.5, 0.5, 0.5]], "relaxed_in": "r²SCAN", "starting_structure": "a calculated one from the Alexandria database"}, "values": {"unscreened_plasma_energy_of_free_electrons_eV": 6.95, "lowest_plasmon_eV": 15.49, "interband_onset_eV": null, "reflectance_percent": {"450 nm": 53, "550 nm": 58, "633 nm": 64, "650 nm": 65}, "permittivity_at_633_nm": {"ε1": -8.6, "ε2": 11}, "interband_ε2": {"0.5 eV": 66, "0.75 eV": 39, "1 eV": 14, "1.25 eV": 10, "1.5 eV": 10, "2 eV": 11, "3 eV": 7.6, "5 eV": 5.2}, "plasmonic_quality_−ε1/ε2_at_633_nm": 0.76, "colour_CIELAB": {"L*": 81, "a*": 2, "b*": 6, "C*": 6}, "sunlight_absorbed_by_an_opaque_piece_percent": 29, "daylight_through_a_10_nm_film_percent": 36, "absorption_of_a_small_sphere_in_water_um2_per_um3": {"400 to 700 nm": 26, "700 to 1350 nm": 4.3}, "mean_interband_ε2_from_800_to_2500_nm": 25}, "ground_state": {"method": "r²SCAN", "program": "dft", "energy_above_hull_meV_per_atom": 34, "magnetic_order": "none"}, "notes_on_the_results": {"notes": ["The mean ε₁ first rises through zero at 7.05 eV, but with an ε₂ of 3.1 that is too damped to count as a plasmon. With such a loss a zero counts only if its width is under a fifth of its energy, and this one's width is 4.09 eV. The lowest zero that is sharp, or has little loss, is the plasmon at 15.49 eV.", "The mean ε₂ of the transitions between bands is already over 1 at 0.3 eV, the lowest energy that is looked at, so no onset is given. A clear window, in which it stays under 1 just above the plasmon, is looked for only where the plasmon lies under 5 eV.", "The absorption of a small sphere of it in water has no strong, clear peak between 0.5 and 5 eV, but rises to 85 μm² per μm³ by 5 eV. The sphere's plasmon needs ε₁ near −3.5 and a small ε₂."]}, "run_times": {"this_property": ["r²SCAN single point with independent-particle optics (4 atoms, 1,024 k-points, 60 bands, k·p interpolation between the k-points): 26 s on 4 vCPUs (Intel Xeon)."]}}